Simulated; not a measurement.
{"formula": "CaBrCl", "space_group": "P3m1", "property": "effective masses", "method": {"name": "r²SCAN+rVV10 without spin–orbit coupling or phonons, as the bare bands' conductivity masses, averaged over each edge's carriers at 300 K", "program": "The DFT code and BoltzTraP2 26.3.1", "known_error": "In our tests against HSE06 with spin–orbit coupling, r²SCAN's mean masses were 8% off for the electrons of 12 semiconductors and 13% off for the holes of nine, which were mostly too light."}, "notes": ["A carrier's mass is the harmonic mean over directions.", "The distance to the next band is the least at one k-point, among the states within 0.1 eV of the edge.", "The remaining notes are on the crystal's structure and ground state.", "The gap of a halide in r²SCAN+rVV10 is typically 25 to 35% too narrow, by our tests."], "values": {"electron_mass_mₑ": 0.95, "electron_masses_by_direction_mₑ": {"in the ab plane": 0.77, "along c": 1.8}, "electron_density_of_states_mass_mₑ": 2.4, "effective_density_of_conduction_states_at_300_K_per_cm3": 9.5e+19, "conduction_bottom_at": "M", "distance_to_the_next_conduction_band_eV": 1.58, "hole_mass_mₑ": 1.6, "hole_masses_by_direction_mₑ": {"in the ab plane": 3.0, "along c": 0.79}, "hole_density_of_states_mass_mₑ": 2.1, "effective_density_of_valence_states_at_300_K_per_cm3": 7.4e+19, "valence_top_at": "Γ", "distance_to_the_next_valence_band_eV": 0.1}, "structure": {"cell": {"a": 4.149, "c": 5.992}, "sites": [["Ca", "1a", 0, 0, 0], ["Br", "1b", "1/3", "2/3", 0.2697], ["Cl", "1c", "2/3", "1/3", 0.7762]], "relaxed_in": "r²SCAN+rVV10", "starting_structure": "a calculated one from the Alexandria database"}, "ground_state": {"method": "r²SCAN+rVV10", "program": "dft", "energy_above_hull_meV_per_atom": 19, "magnetic_order": "none"}, "run_times": {"this_property": ["r²SCAN+rVV10 single point with band energies, 5 runs (3 atoms, 144 k-points): from 7 s (bands at 80 k-points) to 11 s (bands at 320 k-points) on 4 vCPUs (Intel Xeon), summing to 47 s.", "BoltzTraP2, band interpolation and Boltzmann transport (3 atoms, 4 bands, 590 irreducible k-points): 11 s on 4 vCPUs (AMD EPYC).", "Together these used 3.9 vCPU-minutes."]}}